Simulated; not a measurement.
{"material": "amorphous B₆₈H₃₂ at 2.122 g/cm³", "family": "covalent amorphous films", "design": {"base": "B", "second": "H", "second_percent": 32, "third": null, "third_percent": 0, "fourth": null, "fourth_percent": 0, "packing": 104}, "nominal_atomic_percent": {"B": 68.0, "H": 32.0}, "method": "One cell of this glass, which learned potentials quenched from the melt and DFT then relaxed. One cell's values scatter about the glass's. Springs hindered gas molecules from forming while it was hot, and where there is Si they also hinder any O from bonding to C or H. The density is an input. So fast a quench leaves far more dangling bonds than a real film has, and the composition may really crystallise or unmix. VASP then calculated the cells in r²SCAN+rVV10 at one k-point, without spin. A cell counts as relaxed if no force is over 0.15 eV/Å. A learned potential proposes how the ions follow a strain or a field, and directions in which it slides are pinned. That can leave one cell's modulus a fifth too high. The moduli are Voigt's averages, an upper bound. Neighbours are counted within 0.4 Å of the sum of their covalent radii but not across four-membered rings, and their means are over the atoms other than hydrogen. The mean bond length averages each kind of bond's median, and leaves out bonds to hydrogen. The formation energy is from the elements' crystals and molecules, whose runs had their own cutoff and k-meshes, with no correction. The electrons' responses are plain r²SCAN's. The spectrum is of independent electrons on a finer mesh, with the empty bands raised by HSE06's shift. The index is at 633 nm, from ε∞ in a finite field, with that spectrum's dispersion. A defect's absorption can pull a cell's index below √ε∞.", "check_against_measurements": {"summary": "Against measurements on deposited films, at their measured densities, this method's mean error, and its root-mean-square error in a change, were: Young's modulus 15% high and 31% (9 cases, and 4 with no value); index 31% high and 76% (10 cases, and 7 with no value); dielectric constant κ 4% low and 23% (13 cases, and 1 with no value). Over amorphous materials of all sorts, they were 1% high and 2% for 50 bond lengths, and 1% high and 13% for 53 coordination numbers. The index did no better than predicting no change. No formation energy or thermal conductivity was compared.", "properties": {"Young's modulus": {"bar": "missed, with an error in a change of 31%, against a bar of 22% and 143% for predicting no change", "least_change_taken_as_resolved": "37%"}, "dielectric constant κ": {"bar": "missed, with an error in a change of 23%, against a bar of 15% and 40% for predicting no change", "least_change_taken_as_resolved": "27%"}, "mean bond length": {"bar": "missed, with an error in a change of 2.7% among films, against a bar of 2% and 22% for predicting no change", "least_change_taken_as_resolved": "4%"}, "mean coordination number": {"bar": "missed, with an error in a change of 13% (15% among films), against a bar of 10% and 69% for predicting no change", "least_change_taken_as_resolved": "17%"}}, "failed": {"refractive index": "an error in a change of 76%, against a bar of 3.5% and 18% for predicting no change"}}, "atoms_in_the_cell": {"B": 87, "H": 41}, "density_g_per_cm3": 2.122, "youngs_modulus_gpa": 271.614, "mean_coordination": 6.207, "mean_bond_length_angstrom": 1.757, "formation_energy_ev_per_atom": 0.117, "pressure_gpa": 17.56, "bulk_modulus_gpa": 174.279, "shear_modulus_gpa": 109.5, "hse06_gap_between_levels_at_gamma_ev": 0.968, "failures": ["It gave no response to a field. Its ε∞ was very uneven or far too large, as a level in the gap can make it, and is left out."], "structure_from_the_learned_potential": {"cubic_cell_side_angstrom": 9.159, "positions_angstrom": {"B": [[8.534, 1.506, 1.475], [0.874, 1.656, 7.972], [1.074, 6.385, 1.456], [4.639, 6.897, 6.549], [4.697, 3.453, 3.327], [5.928, 4.583, 3.076], [2.27, 2.243, 8.624], [6.996, 1.562, 3.717], [3.539, 5.728, 4.11], [1.917, 2.574, 6.976], [6.644, 1.407, 7.57], [5.82, 6.883, 5.265], [5.823, 2.356, 0.737], [8.167, 5.187, 6.922], [4.563, 4.776, 8.744], [1.811, 0.628, 9.015], [0.774, 4.459, 1.297], [2.063, 7.399, 2.474], [4.841, 6.433, 8.299], [8.036, 2.486, 2.79], [3.604, 6.919, 2.917], [5.785, 3.634, 8.758], [3.525, 0.132, 5.429], [4.061, 0.682, 2.548], [4.46, 1.174, 0.868], [8.486, 0.853, 3.016], [6.52, 6.85, 8.374], [7.061, 4.019, 6.092], [6.226, 8.076, 2.319], [7.401, 6.29, 5.707], [7.728, 9.093, 1.661], [1.955, 5.323, 4.638], [4.659, 2.307, 2.054], [3.149, 1.705, 5.974], [4.304, 5.378, 2.415], [7.365, 4.02, 7.854], [7.235, 8.93, 3.445], [4.594, 0.155, 4.198], [5.936, 5.731, 1.833], [5.385, 8.074, 8.874], [2.018, 5.323, 0.434], [3.459, 8.066, 6.619], [6.066, 5.386, 0.08], [6.182, 5.18, 5.042], [9.097, 5.431, 2.443], [2.309, 8.108, 5.357], [2.309, 3.731, 0.956], [5.555, 0.104, 7.561], [0.808, 6.618, 3.331], [4.608, 5.691, 5.366], [3.565, 4.83, 0.865], [6.171, 3.001, 7.234], [1.409, 3.744, 4.124], [0.281, 3.844, 2.879], [3.004, 6.542, 1.226], [0.361, 5.068, 4.017], [6.191, 0.568, 4.739], [4.583, 3.555, 7.56], [5.78, 0.615, 0.047], [5.179, 1.768, 3.775], [4.299, 2.981, 4.866], [6.309, 2.862, 2.624], [4.0, 0.548, 7.14], [4.126, 5.244, 7.069], [1.872, 3.164, 2.566], [1.957, 0.657, 5.136], [4.632, 8.196, 2.895], [5.19, 3.97, 5.936], [5.818, 8.101, 4.065], [3.801, 7.581, 0.137], [0.877, 8.768, 5.977], [7.251, 1.257, 0.426], [4.905, 8.667, 1.257], [3.53, 3.665, 2.1], [6.7, 0.234, 6.322], [3.522, 2.303, 7.532], [6.412, 7.635, 6.71], [2.887, 8.62, 8.218], [0.797, 1.279, 6.338], [3.064, 4.043, 3.805], [1.818, 7.763, 7.006], [7.789, 6.768, 7.303], [2.378, 6.988, 4.116], [7.674, 5.622, 8.516], [3.419, 1.091, 8.765], [7.4, 2.768, 1.256], [0.837, 9.12, 7.703]], "H": [[8.28, 3.36, 8.168], [0.045, 7.444, 3.668], [1.815, 1.991, 2.525], [8.722, 5.01, 4.835], [7.997, 5.713, 2.218], [9.114, 2.254, 8.33], [1.521, 0.245, 0.913], [1.445, 6.701, 7.328], [8.161, 6.764, 4.967], [1.75, 1.03, 4.058], [6.605, 6.834, 2.059], [0.158, 4.977, 6.787], [8.504, 3.302, 3.596], [9.022, 1.801, 5.825], [9.053, 8.389, 5.467], [8.472, 5.747, 0.176], [6.782, 5.036, 3.895], [8.05, 8.256, 3.99], [9.069, 8.696, 8.288], [1.074, 2.963, 4.908], [1.875, 5.348, 5.81], [7.537, 8.52, 6.168], [1.845, 8.529, 2.265], [1.659, 3.058, 0.146], [3.089, 2.653, 5.029], [7.755, 1.398, 8.41], [8.368, 8.222, 1.18], [0.466, 7.091, 0.736], [7.664, 0.969, 6.725], [1.767, 5.413, 8.451], [2.89, 0.735, 2.633], [2.946, 5.243, 7.039], [0.119, 4.044, 0.425], [7.707, 3.302, 5.405], [7.792, 3.757, 0.822], [1.593, 3.673, 6.732], [0.34, 0.641, 3.538], [6.718, 7.736, 0.071], [8.697, 7.447, 7.442], [6.708, 4.947, 1.294], [0.436, 1.626, 1.058]]}}, "structure_relaxed_by_dft": {"cubic_cell_side_angstrom": 9.159, "positions_angstrom": {"B": [[8.568, 1.505, 1.52], [0.871, 1.66, 7.973], [1.06, 6.414, 1.378], [4.556, 6.868, 6.508], [4.717, 3.448, 3.356], [5.946, 4.563, 3.126], [2.285, 2.23, 8.634], [6.998, 1.54, 3.75], [3.514, 5.721, 4.089], [1.91, 2.592, 6.991], [6.664, 1.469, 7.477], [5.818, 6.877, 5.303], [5.858, 2.403, 0.762], [8.225, 5.225, 6.952], [4.598, 4.811, 8.731], [1.809, 0.576, 8.956], [0.798, 4.389, 1.271], [2.035, 7.425, 2.438], [4.903, 6.469, 8.202], [8.027, 2.486, 2.825], [3.563, 6.906, 2.88], [5.809, 3.655, 8.766], [3.487, 0.118, 5.43], [4.057, 0.658, 2.529], [4.479, 1.175, 0.888], [8.482, 0.827, 3.046], [6.593, 6.814, 8.484], [7.104, 4.109, 6.073], [6.205, 8.016, 2.344], [7.391, 6.178, 5.718], [7.64, 9.106, 1.617], [2.024, 5.236, 4.691], [4.67, 2.308, 2.066], [3.121, 1.686, 6.004], [4.284, 5.418, 2.345], [7.392, 4.034, 7.857], [7.205, 8.936, 3.455], [4.563, 0.163, 4.197], [5.905, 5.713, 1.863], [5.384, 8.042, 8.86], [2.001, 5.277, 0.381], [3.391, 8.039, 6.603], [6.125, 5.365, 0.094], [6.147, 5.169, 5.011], [9.111, 5.428, 2.393], [2.239, 8.088, 5.336], [2.347, 3.719, 0.942], [5.621, 0.093, 7.55], [0.714, 6.709, 3.162], [4.584, 5.677, 5.335], [3.574, 4.859, 0.831], [6.17, 3.062, 7.219], [1.387, 3.753, 4.141], [0.331, 3.879, 2.858], [2.952, 6.556, 1.173], [0.44, 5.166, 3.987], [6.143, 0.564, 4.736], [4.585, 3.578, 7.554], [5.862, 0.544, 0.159], [5.187, 1.773, 3.788], [4.311, 2.98, 4.878], [6.312, 2.818, 2.639], [4.049, 0.508, 7.138], [4.109, 5.237, 7.056], [1.908, 3.192, 2.591], [1.92, 0.679, 5.128], [4.614, 8.161, 2.915], [5.175, 3.958, 5.94], [5.845, 8.089, 4.105], [3.819, 7.578, 0.113], [0.828, 8.8, 5.97], [7.28, 1.333, 0.399], [4.908, 8.652, 1.276], [3.551, 3.722, 2.117], [6.789, 0.251, 6.301], [3.534, 2.305, 7.539], [6.138, 7.525, 6.961], [2.943, 8.586, 8.209], [0.755, 1.328, 6.321], [3.06, 4.004, 3.841], [1.751, 7.798, 7.025], [7.752, 6.8, 7.293], [2.268, 6.938, 4.09], [7.743, 5.62, 8.543], [3.44, 1.035, 8.738], [7.432, 2.792, 1.28], [0.726, 9.151, 7.683]], "H": [[8.277, 3.367, 8.231], [9.08, 7.524, 3.428], [1.863, 2.019, 2.546], [8.79, 5.102, 4.799], [7.993, 5.617, 2.191], [9.129, 2.236, 8.408], [1.468, 0.236, 0.861], [1.342, 6.753, 7.374], [8.119, 6.698, 4.958], [1.739, 1.131, 4.072], [6.648, 6.769, 2.194], [0.218, 5.038, 6.797], [8.556, 3.316, 3.575], [8.972, 1.847, 5.806], [9.036, 8.399, 5.418], [8.557, 5.665, 0.191], [6.861, 4.951, 3.912], [7.991, 8.26, 4.033], [8.894, 8.807, 8.234], [0.986, 2.979, 4.905], [1.993, 5.234, 5.858], [7.693, 8.706, 6.079], [1.858, 8.566, 2.253], [1.892, 2.614, 0.581], [3.153, 2.504, 4.957], [7.75, 1.495, 8.376], [8.308, 8.229, 1.162], [0.472, 7.09, 0.606], [7.641, 1.201, 6.659], [1.71, 5.338, 8.404], [2.895, 0.73, 2.612], [2.941, 5.258, 7.129], [0.157, 3.885, 0.439], [7.755, 3.395, 5.373], [7.776, 3.832, 0.93], [1.612, 3.683, 6.696], [0.323, 0.55, 3.568], [6.735, 7.708, 0.144], [8.615, 7.541, 7.267], [6.771, 5.03, 1.326], [0.47, 1.663, 1.12]]}}, "run_times": ["melt and quenches on learned NEPs in LAMMPS, and an anneal on PET-MAD-S 1.6, 6 runs (128 atoms): 7,193 to 8,665 s each on 4 vCPUs (AMD EPYC).", "r²SCAN+rVV10 relaxation in VASP, 5 runs (128 atoms): 350 to 1,130 s each on 16 vCPUs (AMD EPYC, Intel Xeon).", "r²SCAN response to a field in VASP, 3 runs (128 atoms): 405 to 451 s each on 16 vCPUs (AMD EPYC, Intel Xeon).", "r²SCAN+rVV10 force constants in VASP, 3 runs (128 atoms): 336 to 571 s each on 16 vCPUs (AMD EPYC, Intel Xeon).", "r²SCAN+rVV10 elastic constants in VASP, 5 runs (128 atoms): 503 to 1,177 s each on 16 vCPUs (AMD EPYC).", "HSE06 levels in VASP, 3 runs (128 atoms): 50 to 62 s each on 16 vCPUs (AMD EPYC).", "r²SCAN optical spectrum in VASP, 3 runs (128 atoms): 149 to 232 s each on 16 vCPUs (AMD EPYC, Intel Xeon)."]}